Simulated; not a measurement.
{"formula": "C7H8O3", "space_group": "P-1", "property": "orbital make-up of the electronic states", "method": {"name": "r²SCAN+rVV10, with Löwdin's projections of the states", "program": "our DFT code", "known_error": "In our tests on 61 crystals, our DFT code and VASP agreed within 0.05 eV on a centre and 1 point on a share nine times in ten, but another choice of orbitals often changes a share by 10 to 60% of itself, and typically moves a centre by 0.1 eV, or by 0.3 for an early metal's d and 0.7 for a metal's p."}, "notes": ["Our DFT code projects the states on free atoms' orbitals, made orthogonal by Löwdin's method, and our own script averages over energy, so counts and shares are approximate.", "A shell's centre is the mean energy of the middle 80% of its filled states, over all its element's atoms, and its marks are the means around their 10% and 90% points. Its count includes its share of the bonds, so a formally empty shell has one too.", "Energies are from the valence-band top, and states are counted down to −12 eV. A shell may have gaps between its marks, so its centre is a mean and needn't be a level. Weight in a distant band can pull a mark far out, and the centre too.", "The shares of the highest filled and the lowest empty state are means over any states that are degenerate with them. Those within 0.3 eV can differ, since a flatter band nearby can outweigh that state.", "The rest of the states lies in shells that aren't named, such as most elements' outer s, or in no orbital, as between the atoms.", "The remaining notes are on the crystal's structure and ground state.", "In a crystal of molecules, the gap in r²SCAN+rVV10 was typically 35 to 45% narrower than by G₀W₀ in our tests."], "caution": "Some of these results are doubtful; see the notes after them.", "values": {"filled_shells": {"C 2p": {"electrons_per_atom": 2.7, "centre_eV": -5.3, "lower_mark_eV": -9.8, "upper_mark_eV": -1.4}, "H 1s": {"electrons_per_atom": 0.7, "centre_eV": -5.68, "lower_mark_eV": -10.5, "upper_mark_eV": -3.1}, "O 2p": {"electrons_per_atom": 4.4, "centre_eV": -4.59, "lower_mark_eV": -8.9, "upper_mark_eV": -0.7}}, "shares_within_0.3_eV_of_the_valence_band_top_percent": {"C 2p": 49, "O 2p": 48, "H 1s": 1, "the rest": 2}, "shares_within_0.3_eV_of_the_conduction_band_bottom_percent": {"C 2p": 66, "O 2p": 28, "H 1s": 2, "the rest": 4}, "shares_of_the_highest_filled_state_percent": {"O 2p": 49, "C 2p": 48, "H 1s": 1, "the rest": 2}, "shares_of_the_lowest_empty_state_percent": {"C 2p": 66, "O 2p": 27, "H 1s": 2, "the rest": 4}}, "structure": {"cell": {"a": 7.006, "b": 7.344, "c": 7.529, "alpha": 60.94, "beta": 66.88, "gamma": 74.44}, "sites": [["C", "2i", 0.0365, 0.1857, 0.1775], ["C", "2i", 0.1309, 0.2763, 0.9645], ["C", "2i", 0.1536, 0.7446, 0.1116], ["C", "2i", 0.1696, 0.8769, 0.7393], ["C", "2i", 0.2379, 0.684, 0.2876], ["C", "2i", 0.2589, 0.8401, 0.8987], ["C", "2i", 0.3562, 0.4653, 0.3408], ["H", "2i", 0.1186, 0.1526, 0.2871], ["H", "2i", 0.1096, 0.6878, 0.4279], ["H", "2i", 0.2871, 0.3241, 0.8883], ["H", "2i", 0.2548, 0.3478, 0.3923], ["H", "2i", 0.3404, 0.8002, 0.2379], ["H", "2i", 0.4205, 0.4176, 0.4694], ["H", "2i", 0.4842, 0.4622, 0.2003], ["H", "2i", 0.4899, 0.0444, 0.3196], ["O", "2i", 0.0398, 0.3142, 0.8215], ["O", "2i", 0.2684, 0.9594, 0.5442], ["O", "2i", 0.4484, 0.9, 0.8372]], "relaxed_in": "r²SCAN+rVV10", "starting_structure": "a measured one from the Crystallography Open Database"}, "ground_state": {"method": "r²SCAN+rVV10", "program": "our DFT code", "energy_above_hull_meV_per_atom": 227, "magnetic_order": "none"}, "notes_on_the_results": {"notes": ["What a shell has below the lowest energy that is counted, as in the 2s bands of N, O and F, is left out, so its count can be short. That limit may run through a band here, so the marks and centres of H 1s may depend on it.", "The remaining notes are on the crystal's structure and ground state.", "Its volume ends 10% smaller than in the measured structure from which it began. The calculation leaves out thermal and zero-point expansion."]}, "run_times": {"this_property": ["Our DFT code, r²SCAN+rVV10 single point with density of states (36 atoms, 4×4×4 k-mesh, 9×9×9 k-mesh for the density of states): 71 s on 16 vCPUs (AMD EPYC)."]}}